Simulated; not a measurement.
{"formula": "Ba7Zr(BO3)6", "space_group": "R-3", "property": "point defect", "of": {"defect": "interstitial O"}, "method": {"name": "HSE06 supercell at one k-point, with the atoms held where r²SCAN left them after a search in PBEsol, and corrected for its size", "program": "VASP 6.6.1, with our DFT code for the band gap and the permittivities, and pydefect 0.10.1 for the correction"}, "notes": ["Charges from +2 to −2 were calculated, in a supercell of 64 atoms whose images lie 10.0 Å apart. There, at one mean-value k-point, away from Γ, VASP relaxed 15 defect structures with PBEsol, and then, with r²SCAN, the best at each charge that the defect held. A relaxation stops, often at its first step in the second functional, once it is predicted to gain under 4 meV more in the first or 8 meV in the second, and that gain is counted. One that runs out of steps may have up to 50 meV left. The size correction (after Kumagai and Oba) uses a static permittivity of 12.1 to 12.5 by axis.", "Each charge's spin was chosen at a k-point that splits degenerate levels, and in PBEsol unless another came close there, so a higher one may be the true one. Only its likeliest places were calculated, so a lower one may have been missed. Only the nearest neighbours are listed, so longer bonds may be left out.", "The remaining notes are on the crystal's structure and ground state.", "The gap in r²SCAN is typically 20 to 30% too narrow, by our tests."], "caution": "Some of these results are doubtful; see the notes after them.", "values": {"host_band_gap_eV": 5.74, "stable_charges": [1, 0, -2], "transition_levels": [{"charges": "+1/0", "above_valence_band_eV": 0.44, "below_conduction_band_eV": 5.3}, {"charges": "0/-2", "above_valence_band_eV": 2.81, "below_conduction_band_eV": 2.93}]}, "structure": {"cell": {"a": 13.146, "c": 9.697}, "sites": [["Ba", "3a", 0, 0, 0], ["Ba", "18f", 0.0396, 0.4667, 0.309], ["Zr", "3b", 0, 0, 0.5], ["B", "18f", 0.0583, 0.1952, 0.248], ["O", "18f", -0.0032, 0.7459, 0.7961], ["O", "18f", 0.0382, 0.1495, 0.3839], ["O", "18f", 0.0443, 0.8656, 0.1677]], "relaxed_in": "r²SCAN", "starting_structure": "a guess, made by putting other elements into another crystal's structure, and relaxing or resizing it with learned potentials"}, "ground_state": {"method": "r²SCAN", "program": "our DFT code", "energy_above_hull_meV_per_atom": 0, "magnetic_order": "none"}, "notes_on_the_results": {"notes": ["VASP then ran HSE06 on four of the defect's structures and on the perfect cell, with the atoms held. Those are the states that were stable in r²SCAN or might become so, and the hybrid hasn't tested any other charge. The valence-band top is the perfect cell's highest level, moved by r²SCAN's step from its k-point to the true top, and the gap of 5.7 eV is HSE06's by our DFT code.", "As the Fermi level rises through the gap, the defect's charge goes from +1 to 0, then −2. (+1/0) lies 0.44 eV above the valence-band top and 5.30 eV below the conduction-band bottom. (0/−2) lies 2.81 eV above the valence-band top and 2.93 eV below the conduction-band bottom. It takes more than one electron at once (negative U), and there the charge −1 lies 0.12 eV higher.", "Counting from the valence-band top, the study from r²SCAN's energies, in the same gap, has (+1/0) at 0.81 eV; (0/−1) at 2.64 eV; (−1/−2) at 2.75 eV.", "At a charge of −2, it has 1 Zr at 1.84 Å, 1 B at 2.46 Å and 1 Ba at 2.51 Å. At a charge of 0, it has 1 O at 1.47 Å. At a charge of +1, with one unpaired electron and 64% of the atoms' spin on two O, it has 1 O at 1.41 Å.", "At a charge of +1, HSE06 leaves a force of 1.2 eV/Å, net of any in the perfect cell, on an atom, so that state might gain up to some tenths of an eV by relaxing.", "In the study in r²SCAN, the last hole at a charge of +1 is bound hardly more deeply, if at all, than one that traps itself in the perfect crystal, which gains 0.95 eV with its self-interaction avoided. So it may belong or pass to the host, and that charge may not be stable. HSE06 often makes so wide a gap too narrow, by a few tenths of an eV or, in the widest, by over 2 eV, so levels may lie further from one edge or both than is given, and one just inside the true gap may be missed."], "on_the_method": {"known_error": "This sort of defect wasn't checked systematically, but donors' levels deeper than 0.1 eV were 0.3 eV from measured ones on average, and anion vacancies' 0.5 eV."}}, "run_times": {"this_property": ["Our DFT code, r²SCAN single point (32 atoms, 3×3×3 k-mesh): 19 s on 4 vCPUs (Intel Xeon).", "Our DFT code, HSE06 single point with band energies (32 atoms, 3×3×3 k-mesh, bands at 1 k-point): 2.6 min on 16 vCPUs (AMD EPYC).", "Our DFT code, r²SCAN single point with band energies (32 atoms, 54 k-points, bands at 4 k-points): 10 s on 16 vCPUs (AMD EPYC).", "Our DFT code, r²SCAN DFPT Γ-point phonons, permittivity and Born charges with their ground state (32 atoms, 3×3×3 k-mesh, further k-points of its own for the field's response): 58 s on 16 vCPUs (AMD EPYC).", "pydefect, finite-size charge corrections, 17 runs: 2 to 3 s each on 4 vCPUs (AMD EPYC), summing to 46 s.", "Its runs, timed or not, include those on the perfect crystal, and the semilocal search for the defect's structures."]}}